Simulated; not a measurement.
{"material": "amorphous Sb₃₈Ge₂₄Se₃₈", "family": "infrared chalcogenide glasses", "design": {"base": "Se", "second": "Ge", "second_percent": 24, "third": "Sb", "third_percent": 38, "fourth": null, "fourth_percent": 0}, "nominal_atomic_percent": {"Ge": 24.0, "Sb": 38.0, "Se": 38.0}, "method": "One cell of this glass, which learned potentials quenched from the melt and DFT then relaxed. One cell's values scatter about the glass's. The melts were cooled under a load, which was chosen to bring six trial glasses near their measured densities. So fast a quench leaves more disorder than a real glass has, and the composition may really crystallise or unmix. VASP then calculated the cells in r²SCAN+rVV10 at one k-point, without spin. A cell counts as relaxed if no force is over 0.15 eV/Å. A learned potential proposes how the ions follow a strain or a field, and directions in which it slides are pinned. That can leave one cell's modulus a fifth too high. The moduli are Voigt's averages, an upper bound. Neighbours are counted within 0.4 Å of the sum of their covalent radii but not across four-membered rings, and their means are over the atoms. The mean bond length averages each kind of bond's median. The formation energy is from the elements' crystals and molecules, whose runs had their own cutoff and k-meshes, with no correction. The electrons' responses are plain r²SCAN's. The spectrum is of independent electrons on a finer mesh, with the empty bands raised by HSE06's shift. Tauc's line is fitted where α is 100,000 to 400,000 per cm. The index is at 1550 nm, from that spectrum alone. The index leaves out the defects' absorption, below the Tauc gap or under 0.25 eV in r²SCAN. A nearly gapless cell's index can be a fifth from the others'.", "check_against_measurements": {"summary": "Against measurements on chalcogenide films and glasses, this method's mean error, and its root-mean-square error in a change, were: density 3% low and 4% (32 cases, and 1 with no value); Young's modulus 14% low and 20% (32 cases); index 7% high and 11% (18 cases); dielectric constant κ 4% high and 24% (8 cases, and 2 with no value); Tauc gap 22% low and 29% (27 cases). Over amorphous materials of all sorts, they were 1% high and 2% for 50 bond lengths, and 1% high and 13% for 53 coordination numbers. Between like materials the Tauc gap did no better than predicting no change. There were too few cases to judge dielectric constant κ. No formation energy or thermal conductivity was compared.", "properties": {"density": {"bar": "met", "least_change_taken_as_resolved": "10%"}, "Young's modulus": {"bar": "missed, with an error in a change of 20%, against a bar of 13% and 44% for predicting no change", "least_change_taken_as_resolved": "22%"}, "refractive index": {"bar": "missed, with an error in a change of 11%, against a bar of 3.5% and 22% for predicting no change", "least_change_taken_as_resolved": "13%"}, "mean bond length": {"bar": "missed, with an error in a change of 2.7% among films, against a bar of 2% and 22% for predicting no change", "least_change_taken_as_resolved": "4%"}, "mean coordination number": {"bar": "missed, with an error in a change of 13% (15% among films), against a bar of 10% and 69% for predicting no change", "least_change_taken_as_resolved": "17%"}}, "failed": {"Tauc gap, between like materials": "an error in a change of 29%, against a bar of 9% and 24% for predicting no change"}}, "atoms_in_the_cell": {"Ge": 24, "Sb": 38, "Se": 38}, "density_g_per_cm3": 5.348, "youngs_modulus_gpa": 29.903, "mean_coordination": 2.98, "mean_bond_length_angstrom": 2.637, "formation_energy_ev_per_atom": -0.049, "bulk_modulus_gpa": 24.386, "shear_modulus_gpa": 11.54, "failures": [], "structure_from_the_learned_potential": {"cubic_cell_side_angstrom": 14.338, "positions_angstrom": {"Ge": [[5.904, 7.614, 4.017], [0.222, 10.331, 0.556], [8.749, 0.714, 4.029], [12.609, 13.031, 4.306], [7.42, 13.725, 11.389], [10.792, 2.274, 6.629], [12.622, 0.25, 12.793], [7.977, 12.093, 7.954], [5.252, 2.045, 2.826], [3.95, 4.689, 13.134], [13.458, 13.212, 0.31], [9.389, 9.334, 5.891], [3.192, 5.983, 6.642], [12.646, 7.534, 4.496], [1.386, 0.822, 10.294], [5.187, 5.001, 7.747], [5.437, 1.259, 13.699], [10.282, 10.261, 9.161], [3.314, 7.223, 10.783], [10.34, 5.969, 12.536], [11.123, 1.61, 2.063], [14.1, 14.116, 2.527], [0.436, 14.234, 6.791], [5.906, 7.421, 11.21]], "Sb": [[10.0, 2.624, 10.643], [6.275, 5.948, 1.874], [13.709, 7.052, 8.174], [7.508, 12.506, 1.24], [1.302, 11.428, 10.652], [2.32, 1.94, 6.45], [13.587, 2.42, 2.753], [13.53, 4.439, 6.832], [10.37, 13.435, 2.631], [0.777, 11.798, 5.634], [11.497, 13.304, 10.709], [4.947, 9.498, 7.441], [6.769, 3.629, 6.113], [5.883, 11.656, 12.063], [11.706, 10.422, 11.417], [2.378, 13.353, 2.384], [2.596, 8.074, 1.825], [3.631, 8.229, 5.217], [6.746, 8.153, 14.242], [13.554, 3.725, 0.114], [11.144, 2.28, 13.799], [6.604, 7.111, 8.445], [8.882, 8.916, 1.822], [11.745, 5.647, 1.362], [0.912, 8.021, 13.753], [5.17, 1.397, 7.197], [4.711, 9.85, 0.938], [3.547, 13.691, 10.796], [9.263, 5.986, 8.849], [6.1, 11.709, 5.981], [4.57, 3.095, 9.519], [6.573, 10.109, 3.204], [8.332, 10.779, 13.412], [1.678, 3.124, 8.965], [8.029, 6.892, 5.416], [1.515, 4.465, 5.119], [4.903, 13.03, 0.065], [2.409, 10.935, 7.989]], "Se": [[3.402, 2.378, 13.096], [11.726, 7.438, 13.777], [6.58, 2.605, 0.952], [10.739, 8.382, 7.756], [11.632, 4.678, 10.986], [9.211, 4.739, 14.113], [8.065, 3.648, 9.201], [0.017, 8.285, 5.998], [13.689, 9.681, 9.941], [8.971, 6.532, 2.949], [6.337, 0.203, 3.877], [3.831, 13.105, 8.289], [12.295, 11.132, 0.693], [1.233, 10.382, 2.697], [2.635, 9.255, 12.089], [9.0, 0.585, 6.368], [7.648, 14.219, 9.095], [5.122, 4.087, 4.088], [9.429, 2.866, 3.238], [2.09, 5.446, 11.834], [2.078, 7.255, 8.532], [1.152, 12.239, 13.728], [11.653, 1.747, 8.896], [7.903, 10.336, 9.609], [14.207, 13.611, 9.169], [10.361, 12.067, 7.565], [13.812, 6.977, 2.498], [3.041, 12.843, 4.873], [3.662, 5.493, 1.049], [12.8, 0.835, 5.656], [0.305, 1.44, 12.329], [6.957, 1.647, 11.92], [9.525, 13.283, 12.575], [8.943, 7.283, 11.126], [2.955, 1.638, 2.541], [5.999, 5.091, 12.03], [11.657, 5.522, 5.301], [11.154, 9.375, 4.167]]}}, "structure_relaxed_by_dft": {"cubic_cell_side_angstrom": 14.276, "positions_angstrom": {"Ge": [[5.976, 7.562, 3.931], [14.238, 10.175, 0.443], [8.702, 0.829, 3.994], [12.584, 13.001, 4.186], [7.608, 13.552, 11.289], [9.859, 2.76, 7.181], [12.697, 0.243, 12.573], [8.081, 11.867, 7.778], [5.213, 2.166, 2.618], [4.075, 4.737, 12.97], [13.411, 13.181, 0.195], [9.21, 9.042, 6.052], [3.179, 5.938, 6.456], [12.584, 7.238, 4.609], [1.522, 0.734, 10.241], [5.219, 5.008, 7.531], [5.567, 1.264, 13.489], [10.318, 10.024, 9.152], [3.347, 7.186, 10.562], [10.607, 6.241, 12.6], [11.067, 1.715, 2.013], [14.073, 14.101, 2.415], [0.329, 14.194, 6.629], [5.892, 7.555, 11.041]], "Sb": [[10.206, 3.326, 10.933], [6.341, 6.204, 1.636], [13.639, 6.946, 8.287], [7.289, 12.332, 1.385], [1.203, 11.23, 10.847], [2.297, 1.872, 6.437], [13.576, 2.483, 2.567], [13.454, 4.303, 7.031], [10.324, 13.49, 2.551], [0.931, 11.749, 5.579], [11.487, 13.263, 10.563], [4.808, 9.469, 7.22], [6.652, 3.508, 5.853], [6.005, 11.554, 11.991], [11.399, 10.455, 11.583], [2.451, 13.365, 2.307], [2.256, 8.022, 1.764], [3.556, 8.149, 4.931], [5.865, 8.4, 14.068], [13.578, 3.789, 14.207], [11.227, 2.235, 13.563], [6.656, 7.125, 8.234], [9.479, 9.493, 2.492], [11.689, 5.377, 1.473], [0.582, 7.955, 13.376], [5.145, 1.365, 7.079], [4.23, 10.063, 1.399], [3.463, 13.275, 10.902], [9.131, 5.805, 9.033], [6.02, 11.748, 5.896], [4.672, 3.125, 9.375], [6.56, 10.197, 3.392], [8.032, 10.279, 13.755], [1.76, 3.067, 8.955], [8.131, 6.64, 5.195], [1.379, 4.35, 5.115], [4.841, 13.012, 14.181], [2.395, 10.847, 8.008]], "Se": [[3.548, 2.425, 12.854], [11.744, 7.559, 14.22], [6.678, 2.635, 0.807], [10.667, 7.964, 7.86], [12.205, 5.061, 11.26], [9.383, 4.798, 13.945], [7.828, 3.22, 8.595], [14.184, 8.229, 6.095], [13.444, 9.006, 10.966], [9.07, 6.96, 2.662], [6.274, 0.386, 3.826], [3.859, 12.953, 8.334], [12.055, 11.181, 0.475], [0.697, 10.101, 2.677], [2.638, 9.23, 12.004], [8.974, 0.529, 6.311], [7.705, 13.953, 8.953], [4.866, 4.098, 3.927], [9.417, 2.986, 3.247], [2.173, 5.409, 11.66], [2.117, 7.28, 8.389], [1.158, 12.032, 13.659], [11.383, 2.007, 9.069], [7.911, 10.166, 9.48], [14.21, 13.658, 9.001], [10.473, 11.757, 7.435], [13.819, 6.578, 2.714], [3.11, 12.975, 4.822], [3.74, 5.557, 0.914], [12.552, 0.681, 5.733], [0.551, 1.286, 12.367], [7.048, 1.569, 11.663], [9.646, 13.223, 12.5], [9.107, 7.418, 11.189], [2.917, 1.665, 2.22], [6.14, 5.246, 11.913], [11.513, 5.3, 5.491], [11.242, 9.331, 4.494]]}}, "run_times": ["melt and quench on a learned NEP in LAMMPS, and an anneal on PET-MAD-S 1.6, 6 runs (100 atoms): 1,178 to 1,282 s each on 4 vCPUs (AMD EPYC).", "r²SCAN+rVV10 relaxation in VASP, 6 runs (100 atoms): 494 to 1,432 s each on 16 vCPUs (AMD EPYC).", "a step, with no result, 4 runs: 110 to 15,462 s each on 16 vCPUs (AMD EPYC, Intel Xeon).", "r²SCAN+rVV10 elastic constants in VASP, 6 runs (100 atoms): 623 to 1,251 s each on 16 vCPUs (AMD EPYC, Intel Xeon).", "HSE06 levels in VASP, 4 runs (100 atoms): 130 to 446 s each on 16 vCPUs (AMD EPYC, Intel Xeon).", "r²SCAN optical spectrum in VASP, 4 runs (100 atoms): 353 to 498 s each on 16 vCPUs (AMD EPYC)."]}